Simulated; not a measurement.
{"formula": "LiSrAlF6", "space_group": "P-31c", "property": "orbital make-up of the electronic states", "method": {"name": "r²SCAN, with Löwdin's projections of the states", "program": "our DFT code", "known_error": "In our tests on 61 crystals, our DFT code and VASP agreed within 0.05 eV on a centre and 1 point on a share nine times in ten, but another choice of orbitals often changes a share by 10 to 60% of itself, and typically moves a centre by 0.1 eV, or by 0.3 for an early metal's d and 0.7 for a metal's p."}, "notes": ["Our DFT code projects the states on free atoms' orbitals, made orthogonal by Löwdin's method, and our own script averages over energy, so counts and shares are approximate.", "A shell's centre is the mean energy of the middle 80% of its filled states, over all its element's atoms, and its marks are the means around their 10% and 90% points. Its count includes its share of the bonds, so a formally empty shell has one too.", "What a shell has below the lowest energy that is counted, as in the 2s bands of N, O and F, is left out, so its count can be short.", "Energies are from the valence-band top, and states are counted down to −12 eV. A shell may have gaps between its marks, so its centre is a mean and needn't be a level. Weight in a distant band can pull a mark far out, and the centre too.", "The shares of the highest filled and the lowest empty state are means over any states that are degenerate with them. Those within 0.3 eV can differ, since a flatter band nearby can outweigh that state.", "The empty d shell of Sr is projected on for the shares, and not for the counts.", "The d shell of Sr is wide enough to take in part of the neighbours' states, so its weight in the filled states can be too high.", "The remaining notes are on the crystal's structure and ground state.", "The gap of a halide in r²SCAN is typically 25 to 35% too narrow, by our tests."], "caution": "Some of these results are doubtful; see the notes after them.", "values": {"filled_shells": {"Al 3p": {"electrons_per_atom": 0.5, "centre_eV": -2.6, "lower_mark_eV": -2.9, "upper_mark_eV": -1.6}, "F 2p": {"electrons_per_atom": 5.7, "centre_eV": -1.27, "lower_mark_eV": -2.9, "upper_mark_eV": -0.1}}, "shares_within_0.3_eV_of_the_valence_band_top_percent": {"F 2p": 99, "Sr 4d": 1, "the rest": 1}, "shares_within_0.3_eV_of_the_conduction_band_bottom_percent": {"Sr 4d": 3, "F 2p": 2, "Al 3p": 1, "the rest": 95}, "shares_of_the_highest_filled_state_percent": {"F 2p": 99, "the rest": 1}, "shares_of_the_lowest_empty_state_percent": {"Sr 4d": 2, "the rest": 97}}, "structure": {"cell": {"a": 5.06, "c": 10.293}, "sites": [["Li", "2c", "1/3", "2/3", 0.25], ["Sr", "2b", 0, 0, 0], ["Al", "2d", "2/3", "1/3", 0.25], ["F", "12i", 0.029, 0.3862, 0.6491]], "relaxed_in": "r²SCAN", "starting_structure": "a calculated one from the Materials Project"}, "ground_state": {"method": "r²SCAN", "program": "our DFT code", "energy_above_hull_meV_per_atom": 0, "magnetic_order": "none"}, "notes_on_the_results": {"notes": ["The rest of the states lies in shells that aren't named, such as most elements' outer s, or in no orbital, as between the atoms. At the conduction-band bottom it is so large that the named shells are a poor description. Most metals' empty p shells aren't projected on, so their neighbours' counts and shares take in part of that weight.", "The remaining notes are on the crystal's structure and ground state.", "The crystal's relaxation began in space group P2_1/c with 36 atoms in the primitive cell, and ended within 0.03 Å of the higher symmetry of space group P-31c."]}, "run_times": {"this_property": ["Our DFT code, r²SCAN single point with density of states, 2 runs (18 atoms, 108 k-points, 1,014-point k-mesh for the density of states): 16 s each on 16 vCPUs (AMD EPYC).", "Of these, the runs added for the analysis of the shells (methods run: r²SCAN) used 4.3 vCPU-minutes.", "Of these, the runs added for the analysis of the band edges (methods run: r²SCAN) used 4.3 vCPU-minutes.", "A calculation may also rest on runs that weren't added for it."]}}